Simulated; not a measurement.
{"defect": "a dangling bond on Si, backed by three Si (a centre of the Pb family)", "passivant": "S", "place": "0.9 Å into the Si from interface 1, Si(001) under SiO₂", "stack": "SiO₂ on Si(001) (model 3)", "series": ["one dangling bond's passivants (at H106, a dangling bond on Si, backed by three Si (a centre of the Pb family)) in a stack of SiO₂ on Si(001) (model 3), by the passivant", "S, at the dangling bond that H106 leaves in a stack of SiO₂ on Si(001) (model 3), and in stacks of the same bonding, by the channel's share of Ge"], "model": "The clean cell has 208 atoms and is 10.9 × 10.9 Å in the plane. It repeats 18 Å of Si and 12 Å of amorphous SiO₂, with no vacuum. In the plane the Si has r²SCAN's lattice constant (a = 5.444 Å). The film is one small, fully bonded network of about 2.2 g/cm³, which stands in for the glass. The channel's atoms with one, two and three bonds to O number 2, 5 and 2 at interface 1, and 2, 5 and 0 at interface 2. The cell is one of 48 networks that were annealed by switching bonds under a model of springs, with six H atoms on chosen sorts of site. The learned potential PET-MAD relaxed the lowest, and r²SCAN chose among eight for a low energy, a clean gap, a small field in the channel and a usual density. The cell was aged until 47 anneals and pushes with PET-MAD proposed nothing that r²SCAN put 0.01 eV lower. r²SCAN then relaxed its atoms and its period. A real interface has many local structures, and this is only one. The disorder of so small a cell leaves a built-in field of about 0.5 V/nm in the film, in HSE06, which shifts its levels with depth.", "method": "Plane-wave PAW DFT in our DFT code, with waves that fade out about a cutoff of 510 eV and end at 561, the one k-point (¼, ¼, ¼) and 0.01 eV of Gaussian smearing. The meta-GGA r²SCAN and the screened hybrid HSE06 each relaxed all the atoms, at a fixed lattice. The learned potential PET-MAD, which knows no charge, relaxed 10 starts of the bare defect and 40 with the passivant, and proposed their forms. Rough neutral single points, and then the relaxed states' orbitals, suggested which charges could be stable with the Fermi level between about -1.6 and 2.7 eV on HSE06's scale below. No charge past ±4 was tried, nor past ±2 in a cell that differs from the clean one only by an O atom or an added H. r²SCAN relaxed the likeliest forms, and any that were built by rule, with the charge +1, 0 or −1 when bare and +1, 0 or −1 with the passivant. In each charge that the passivated one held, it also relaxed any new form among the lowest two that another learned potential found from those forms and 32 or more distortions. For the passivated defect that search had two rounds, whose starts and forms are counted together, repeats included. The second had more and other distortions, and handed up to twice as many forms to r²SCAN. HSE06 relaxed the lowest of them, and further starts. Each charge's lowest state was then solved again with a free spin and a search for lower electronic states. A charge counts only if it stays at the defect, and its periodic images are removed by this study's own solution of Komsa and Pasquarello's model for layered dielectrics. The single points are only of the charges that HSE06 holds. So small a cell can't show a shallow level. A layer's band edges are calculated apart, in the same functional on a k-mesh, and lined up by the potential at its inner atoms. They are the bulk material's, and lack a thin layer's confinement, though a monolayer's are those of the lone sheet. A crystal's have r²SCAN's shift from spin–orbit coupling, which nothing else has, and a glass's lie in the tails of its bands. No energy has vibrations or temperature.", "known_errors": "Against 10 measured activation energies of H₂'s reaction with dangling bonds and of the H's loss, with zero-point terms, HSE06 was 0.35 eV off on average (16% of their size). That missed our marks, but beat predicting no change between like cases. The others' mean misses were: HISS 0.36 eV (17%), r²SCAN 0.39 eV (18%). At the Si and Ge of a channel, its barriers counted from H₂ in the gas were on average 0.33 eV too low (21%), and its energies to free an H atom 0.48 eV too high (18%). Some of the measured barriers count from H₂ dissolved in the oxide, which could move that first error by 0.1 eV (6%) either way. Those are all in Si, SiGe, SiC or SiO₂, and no other material's, passivant's or step's energy was checked. r²SCAN's anharmonic X–H stretches were on average 2.6% from 12 measured ones, some of them on free surfaces. That failed our check, as it did no better between like cases than predicting no change. Against 10 measured levels of dangling bonds at Si and SiC under SiO₂, HSE06 was 0.58 eV off on average (28% of the gap). That failed our check, as it did no better between like cases than predicting no change. On Si its +1/0 levels were on average 0.31 eV too low (28%), and its 0/−1 levels 0.13 eV too high (12%). On SiC those of a C adatom over a second-layer C, which may not be the measured centre, were 2.01 eV too high (62%). Against 46 measured levels of main-group defects in bulk crystals, placed in the middle of such stacks' channels, HSE06 gave a value for 43, and was 0.13 eV off on average (7% of the gap). That missed our marks, but beat predicting no change between like cases. Against 24 measured levels of transition metals placed likewise, HSE06 was 0.18 eV off on average (13% of the gap). That passed our check. Against 9 measured levels in insulators, which are less surely assigned, HSE06 gave a value for 7, and was 0.54 eV off on average (8% of the insulator's calculated gap), mostly too low. That missed our marks, but beat predicting no change between like cases. Against 36 measured valence offsets at insulators, HSE06 was 0.73 eV off on average (36% of their size), mostly too low. That missed our marks, but beat predicting no change between like cases. HSE06's isotropic hyperfine couplings were a median of 22% from 9 measured ones. That missed our marks, but beat predicting no change between like cases. This stack's HSE06 barrier for holes from Si into amorphous SiO₂, as a mean over its interfaces, is 0.69 eV (15%) under the median of 4 laboratories' measurements. This stack's HSE06 barrier for electrons from the valence edge of Si into amorphous SiO₂, as a mean over its interfaces, is 0.55 eV (13%) under the median of 2 laboratories' measurements. A 4×4 k-mesh moved r²SCAN's formation energies of seven defects by up to 0.03 eV (about 1%) in a stack on Si that is 12 Å wide, and a Si vacancy's by 0.18 eV (about 5%) in one of 11 Å. The search for forms had one round unless the method says two, and it can miss a lower one, above all in a glass. After one round, a harder search put some charge over 0.1 eV lower in r²SCAN in 18 of 70 random defects, by 0.55 eV on average (19% of those formation energies) and up to 1.3. After two, a third round did so in 8 of 50 others, by 0.47 eV on average (23% of those formation energies) and up to 1.0. A state with fewer than two unpaired electrons had our DFT code's light search for lower electronic states, and its standard one lowered none of 180 such states. In 139 defects, VASP's r²SCAN levels on the same structures differed by 0.02 eV on average (0.8% of the first layer's HSE06 gap). In 73 cases drawn at random, a wider search from another seed found a passivated form over 0.1 eV lower in r²SCAN for 21, by up to 3.44 eV (74% of its binding energy). In 69 cases, VASP's r²SCAN binding energy on the same structures differed by 0.03 eV on average (0.5%).", "notes": ["The stack was built round an H atom at this site, so a larger passivant may have less room than one that was there as the insulator grew.", "In each charge the search preferred forms in which the passivant stays as a cap on that atom. One with other bonds can be lower.", "In HSE06 the passivant isn't only a cap, as it also bonds to other atoms: in charge +1, 0 and −1, Si97. Such a charge's energies aren't those of one bond.", "At a level outside the gap of Si, one of the two charges would in time give its carrier to those bands. It stays at the defect here, since this thin cell's gap is wider or its own atoms hold it.", "With the passivant: In HSE06's charge +1, 0 and −1 the defect's rebonding has left Si102 short of a bond, about 6 Å away and 1.1 Å into the Si from interface 1, Si(001) under SiO₂. In charge 0 an unpaired electron is centred there. A carrier on such an atom counts as staying at the defect, but the place given and the model of the images don't follow it there. "], "conventions": "Edges, levels and orbitals count from each functional's own valence edge of Si, where that layer comes nearest to the bare defect. A built-in field makes that edge vary with depth, which moves any energy that changes the charge. A binding energy is what it takes to remove the passivant, and a reaction energy is negative where passivation gives energy off. A solid element has its r²SCAN structure, a dense k-mesh, and no spin unless it's Cr, Mn, Fe, Co or Ni. An energy at an edge or at mid-gap has the Fermi level there in Si, and each defect in its lowest held charge. Atoms keep their numbers in the clean stack, added ones follow those, and z runs across the layers. Each near atom is at its periodic image nearest the defect, so a bond may cross the cell's edge. An IAO charge is an atom's charge in our DFT code's intrinsic atomic orbitals.", "band_edges_eV": {"HSE06": {"Si": {"valence": 0.0, "conduction": 1.13}, "amorphous SiO₂": {"valence": -3.42, "conduction": 4.05}}, "HISS": {"Si": {"valence": 0.0, "conduction": 1.41}, "amorphous SiO₂": {"valence": -3.92, "conduction": 4.62}}, "TASK": {"Si": {"valence": 0.0, "conduction": 1.0}, "amorphous SiO₂": {"valence": -3.24, "conduction": 5.26}}, "r²SCAN": {"Si": {"valence": 0.0, "conduction": 0.76}, "amorphous SiO₂": {"valence": -2.85, "conduction": 3.52}}, "G₀W₀ from HSE06, in the bulk crystal, on HSE06's scale, with no like correction to the defect's levels": {"known_error": "G₀W₀'s edges aren't shown to be better than the hybrids'. It has no vertex terms or vibrations, its gap of Si is 1.41 eV, or 26% over the 1.12 measured at room temperature, and a start from r²SCAN made seven crystals' gaps 6 to 15% narrower.", "Si": {"valence": -0.55, "conduction": 0.86}}}, "binding_energy_eV": {"against a free S atom": {"with both in charge +1": {"HSE06": 4.24, "HISS": 4.26, "r²SCAN": 4.43}, "with both in charge 0": {"HSE06": 3.98, "HISS": 3.98, "r²SCAN": 4.25}, "with both in charge −1": {"HSE06": 3.68, "HISS": 3.66, "r²SCAN": 3.95}, "at the valence edge": {"HSE06": 4.23, "HISS": 4.26, "r²SCAN": 4.28}, "at mid-gap": {"HSE06": 3.98, "HISS": 3.98, "r²SCAN": 4.25}, "at the conduction edge": {"HSE06": 3.7, "HISS": 3.76, "r²SCAN": 4.08}}}, "reaction_energy_at_mid-gap_eV": {"exchanging atoms with orthorhombic S₈": {"HSE06": -1.13, "HISS": -1.29, "r²SCAN": -1.3}, "from H₂S, giving off H₂": {"HSE06": -0.71, "HISS": -0.79, "r²SCAN": -1.02}}, "effect on the gap of Si": {"bare, it has a deep level in the gap; with the passivant, it has a deep level in the gap": ["HSE06", "HISS", "r²SCAN"], "bare, it has a deep level in the gap; with the passivant, it is neutral across the gap": ["TASK"]}, "lowest_held_charges_as_the_Fermi_level_rises_through_that_gap": {"bare": {"HSE06": ["0", "−1"], "HISS": ["+1", "0", "−1"], "TASK": ["0", "−1"], "r²SCAN": ["0", "−1"]}, "passivated": {"HSE06": ["+1", "0"], "HISS": ["+1", "0"], "TASK": ["0"], "r²SCAN": ["+1", "0"]}}, "charge_transition_levels_eV": {"bare": {"+1/0": {"HSE06": -0.01, "HISS": 0.08, "TASK": -0.31, "r²SCAN": -0.15}, "0/−1": {"HSE06": 0.85, "HISS": 1.19, "TASK": 0.57, "r²SCAN": 0.59}}, "passivated": {"+1/0": {"HSE06": 0.25, "HISS": 0.36, "TASK": -0.09, "r²SCAN": 0.03}, "0/−1": {"HSE06": 1.14, "HISS": 1.51, "TASK": 1.06, "r²SCAN": 0.89}}}, "agreement_of_the_functionals": {"spread_of_the_binding_energy_at_mid-gap": "0.27 eV, or 7% of HSE06's binding energy", "all_give_the_reaction_with_the_elements_one_sign": true}, "bare_at_mid-gap_in_HSE06": [{"charge": "0", "net_spin_moment_mu_B": 1, "atoms": [{"atom": "Si100", "bonds_angstrom": {"Si105": 2.3, "Si92": 2.311, "Si93": 2.343}, "bond_angles_degrees": [102.0, 113.5, 113.9], "iao_charge": -0.08, "iao_charge_in_the_clean_stack": 0.04}], "largest_move_of_a_host_atom_angstrom": {"within 5 Å": 0.04, "beyond": 0.02}, "hirshfeld_spins": {"Si100": 0.57}, "hyperfine_couplings_MHz": [{"atom": "Si100", "isotope": "Si-29", "isotropic": -283.9, "principal_values": [-422.6, -215.1, -214.2]}, {"atom": "Si103", "isotope": "Si-29", "isotropic": -29.8, "principal_values": [-42.0, -24.3, -23.2]}, {"atom": "Si84", "isotope": "Si-29", "isotropic": -27.3, "principal_values": [-38.1, -22.2, -21.5]}, {"atom": "Si105", "isotope": "Si-29", "isotropic": 20.3, "principal_values": [10.5, 24.2, 26.2]}], "localised_orbitals": [{"eV": 1.25, "spin": "down", "filling": 0.0, "share_on_the_near_atoms": 0.77, "largest_shares": {"Si100": 0.42}}], "included_correction_for_periodic_images_eV": 0.0}], "passivated_in_HSE06": [{"charge": "+1", "net_spin_moment_mu_B": 0, "atoms": [{"atom": "S209", "bonds_angstrom": {"Si97": 2.097, "Si100": 2.152}, "bond_angles_degrees": [110.6], "iao_charge": -0.38}, {"atom": "Si100", "bonds_angstrom": {"S209": 2.152, "Si105": 2.314, "Si92": 2.317, "Si93": 2.364}, "bond_angles_degrees": [95.7, 101.7, 109.6, 111.9, 115.3, 121.6], "iao_charge": 0.14, "iao_charge_in_the_clean_stack": 0.04}, {"atom": "Si97", "bonds_angstrom": {"O107": 1.609, "O197": 1.615, "O108": 1.618, "S209": 2.097}, "bond_angles_degrees": [97.3, 105.5, 107.5, 114.1, 115.7, 116.9], "iao_charge": 1.55, "iao_charge_in_the_clean_stack": 1.45}, {"atom": "Si102", "bonds_angstrom": {"H109": 1.476, "Si91": 2.279, "Si94": 2.296}, "bond_angles_degrees": [116.5, 119.7, 121.9], "iao_charge": 0.41, "iao_charge_in_the_clean_stack": 0.0}], "new_bonds_angstrom": {"Si97–S209": 2.1, "Si100–S209": 2.15}, "broken_bonds_angstrom": {"Si97–Si102": 3.96}, "largest_move_of_a_host_atom_angstrom": {"within 5 Å": 1.28, "beyond": 1.0}, "included_correction_for_periodic_images_eV": 0.0}, {"charge": "0", "net_spin_moment_mu_B": 1, "atoms": [{"atom": "S209", "bonds_angstrom": {"Si97": 2.102, "Si100": 2.156}, "bond_angles_degrees": [109.3], "iao_charge": -0.4}, {"atom": "Si100", "bonds_angstrom": {"S209": 2.156, "Si105": 2.314, "Si92": 2.324, "Si93": 2.371}, "bond_angles_degrees": [94.9, 101.3, 111.6, 112.4, 114.8, 120.2], "iao_charge": 0.14, "iao_charge_in_the_clean_stack": 0.04}, {"atom": "Si102", "bonds_angstrom": {"H109": 1.475, "Si91": 2.29, "Si94": 2.302}, "bond_angles_degrees": [115.7, 118.9, 121.0], "iao_charge": 0.09, "iao_charge_in_the_clean_stack": 0.0}, {"atom": "Si97", "bonds_angstrom": {"O107": 1.602, "O108": 1.615, "O197": 1.621, "S209": 2.102}, "bond_angles_degrees": [98.5, 106.0, 109.6, 112.6, 114.0, 116.2], "iao_charge": 1.56, "iao_charge_in_the_clean_stack": 1.45}], "new_bonds_angstrom": {"Si97–S209": 2.1, "Si100–S209": 2.16}, "broken_bonds_angstrom": {"Si97–Si102": 3.78}, "largest_move_of_a_host_atom_angstrom": {"within 5 Å": 1.27, "beyond": 0.39}, "hirshfeld_spins": {"Si102": 0.56}, "hyperfine_couplings_MHz": [{"atom": "Si102", "isotope": "Si-29", "isotropic": -193.3, "principal_values": [-343.4, -119.2, -117.2]}, {"atom": "Si85", "isotope": "Si-29", "isotropic": -41.0, "principal_values": [-49.2, -37.1, -36.5]}, {"atom": "Si88", "isotope": "Si-29", "isotropic": -38.0, "principal_values": [-45.9, -34.4, -33.8]}, {"atom": "Si81", "isotope": "Si-29", "isotropic": -23.1, "principal_values": [-26.8, -21.9, -20.6]}], "localised_orbitals": [{"eV": 0.02, "spin": "up", "filling": 1.0, "share_on_the_near_atoms": 0.6, "largest_shares": {"Si102": 0.38}}], "included_correction_for_periodic_images_eV": 0.0, "near_atoms_angstrom": {"S209": [-0.62, 0.44, 0.77], "Si100": [0.62, -0.44, -0.77], "Si105": [2.03, -1.52, 0.71], "Si97": [-1.77, 1.99, -0.07], "Si92": [-0.6, -1.85, -2.15], "O174": [2.6, -0.21, 1.56], "Si93": [2.15, 0.91, -1.97], "O107": [-2.25, 1.66, -1.56], "O200": [1.41, -2.52, 1.86], "O108": [-0.93, 3.33, -0.38], "O190": [-2.32, -2.81, 0.54], "O172": [1.31, 1.68, 3.11], "Si135": [2.26, 0.38, 3.04], "O197": [-3.06, 2.16, 0.9], "Si99": [-1.61, -3.45, -0.77], "Si82": [0.79, 2.3, -3.29], "O192": [-2.71, 0.79, 3.11], "Si138": [-3.38, 2.14, 2.49], "Si84": [0.87, -3.12, -3.47], "Si91": [-3.21, -4.58, -2.08], "H109": [-4.31, 4.67, 0.53], "Si102": [-4.3, 4.65, -0.94], "Si94": [4.94, 3.56, -2.12]}}, {"charge": "−1", "net_spin_moment_mu_B": 0, "atoms": [{"atom": "S209", "bonds_angstrom": {"Si97": 2.109, "Si100": 2.155}, "bond_angles_degrees": [106.2], "iao_charge": -0.41}, {"atom": "Si100", "bonds_angstrom": {"S209": 2.155, "Si105": 2.312, "Si92": 2.334, "Si93": 2.382}, "bond_angles_degrees": [93.0, 101.5, 112.6, 113.0, 114.9, 119.7], "iao_charge": 0.14, "iao_charge_in_the_clean_stack": 0.04}, {"atom": "Si97", "bonds_angstrom": {"O107": 1.599, "O108": 1.613, "O197": 1.624, "S209": 2.109}, "bond_angles_degrees": [100.8, 105.0, 108.5, 112.3, 112.3, 117.9], "iao_charge": 1.56, "iao_charge_in_the_clean_stack": 1.45}, {"atom": "Si102", "bonds_angstrom": {"H109": 1.493, "Si91": 2.314, "Si94": 2.321}, "bond_angles_degrees": [105.4, 107.1, 107.5], "iao_charge": -0.19, "iao_charge_in_the_clean_stack": 0.0}], "new_bonds_angstrom": {"Si97–S209": 2.11, "Si100–S209": 2.15}, "broken_bonds_angstrom": {"Si97–Si102": 3.45}, "largest_move_of_a_host_atom_angstrom": {"within 5 Å": 1.35, "beyond": 0.25}, "included_correction_for_periodic_images_eV": 0.04}], "higher_forms_with_the_passivant": {"charge 0": {"r²SCAN": [{"eV_higher": 0.74, "net_spin_moment_mu_B": 1, "new_bonds_angstrom": {"Si100–S209": 2.04}}]}, "charge −1": {"HSE06": [{"eV_higher": 0.06, "net_spin_moment_mu_B": 0, "new_bonds_angstrom": {"Si100–S209": 2.02}}], "r²SCAN": [{"eV_higher": 0.04, "net_spin_moment_mu_B": 0, "new_bonds_angstrom": {"Si100–S209": 2.02}}, {"eV_higher": 0.69, "net_spin_moment_mu_B": 0, "new_bonds_angstrom": {"Si83–O107": 1.63, "Si89–Si97": 2.29, "Si97–S209": 2.14, "Si100–S209": 2.16}, "broken_bonds_angstrom": {"Si83–Si89": 3.13, "Si97–Si102": 4.43, "Si97–O107": 3.17}}]}}, "run_times": ["r²SCAN relaxation in our DFT code, 4 runs (207 to 208 atoms): 37 to 98 s each on 16 vCPUs (AMD EPYC).", "search of the defect's forms with the learned potential PET-MAD, 3 runs (207 to 208 atoms): 173 to 251 s each on 16 vCPUs (AMD EPYC).", "r²SCAN single point with a search for lower states in our DFT code, 4 runs (207 to 208 atoms): 67 to 292 s each on 16 vCPUs (AMD EPYC).", "r²SCAN rough single points on the proposed forms in our DFT code, 2 runs (207 to 208 atoms): 13 to 58 s each on 16 vCPUs (AMD EPYC, Intel Xeon).", "HSE06 relaxation in our DFT code (208 atoms): 17 s on one H200.", "HSE06 single point with a search for lower states in our DFT code, 4 runs (207 to 208 atoms): 24 to 36 s each on one H200.", "HSE06 relaxation in our DFT code, 3 runs (207 atoms): 138 to 348 s each on 16 vCPUs (AMD EPYC).", "HISS single point with a search for lower states in our DFT code, 4 runs (207 to 208 atoms): 42 to 53 s each on one H200.", "TASK single point with a search for lower states in our DFT code, 4 runs (207 to 208 atoms): 72 to 153 s each on 16 vCPUs (AMD EPYC).", "r²SCAN relaxation in our DFT code, 15 runs (208 atoms): 10 to 17 s each on one H100.", "relaxations with a learned potential, and not DFT, 6 runs (208 atoms): 4 to 7 s each on one shared H100.", "r²SCAN single point with a search for lower states in our DFT code, 5 runs (208 atoms): 10 to 15 s each on one H100.", "HSE06 relaxation in our DFT code, 4 runs (208 atoms): 14 to 18 s each on one H100.", "HSE06 single point with a search for lower states in our DFT code, 3 runs (208 atoms): 26 to 29 s each on one H100.", "HISS single point with a search for lower states in our DFT code, 3 runs (208 atoms): 41 to 45 s each on one H100.", "TASK single point with a search for lower states in our DFT code, 3 runs (208 atoms): 10 to 14 s each on one H100."]}